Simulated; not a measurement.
{"formula": "Zn3MnSe4", "space_group": "P-43m", "property": "phonon spectrum", "method": {"name": "harmonic phonons by finite displacements in r²SCAN", "program": "The DFT code for the forces and phonopy 4.13 for the interpolation, with our own scripts for the force constants and sums", "known_error": "In our tests of r²SCAN on magnetic insulators, mostly with a U, the highest optical frequency at Γ, without any longitudinal shift, was typically 1% from the measured one and at worst 35% (17 crystals), and the entropy, which lacks the spins' part, up to 22% too low (4)."}, "notes": ["The force constants are from frozen waves at 6 distinct wavevectors, on a superlattice that is at least 11 Å across.", "Its magnetic state has less symmetry than its space group, as has any distortion that comes with it, which can split modes, and where it makes two kinds of one named point, the softer is listed.", "The LO–TO splitting is from Born charges and ε∞ found by perturbation theory with PBEsol+U, on the crystal as relaxed in PBEsol+U, with a U of 3.9 eV on Mn, so the longitudinal modes and the highest frequency are less sure than the rest.", "The optical frequencies at Γ are without the shift of the longitudinal modes.", "The sums over the modes are given whether or not the crystal survives to each temperature, and leave out anharmonicity, thermal expansion and the spins' part.", "An instability between the calculated wavevectors could be missed, as could a weak one to a uniform strain.", "The Debye temperature is that of a Debye spectrum with the same mean frequency, and can lie far from the usual one, which rests on the sound waves.", "The dispersion's lines are in the reciprocal axes of the conventional cell, and run from Γ up to the wave that doubles the primitive cell. A point with * is interpolated, which is least sure for the lowest branches, and can make a real mode imaginary. At ζ = 0 the longitudinal modes have their shift for that direction. The moments make some equivalent directions unlike. Each line is only one of those, and its indices don't say which.", "The remaining notes are on the crystal's structure and ground state.", "r²SCAN can choose the wrong magnetic order, or give one to a crystal that really has none."], "caution": "The crystal's structure or ground state is in some doubt; see the notes after the results.", "structure": {"cell": {"a": 5.735}, "sites": [["Zn", "3c", 0, 0.5, 0.5], ["Mn", "1b", 0.5, 0.5, 0.5], ["Se", "4e", 0.2447, 0.2447, 0.2447]], "relaxed_in": "r²SCAN", "starting_structure": "a calculated one from the Alexandria database"}, "values": {"has_imaginary_modes": false, "highest_frequency_cm-1": 257, "optical_frequencies_at_gamma_cm-1": [65, 65, 65, 113, 113, 114, 140, 140, 140, 174, 174, 179, 179, 179, 185, 185, 185, 186, 254, 254, 254], "highest_longitudinal_frequency_at_gamma_cm-1": 257, "frequencies_at_zone_boundary_cm-1": {"M": [38, 63, 66, 67, 73, 74, 97, 126, 129, 130, 133, 143, 173, 177, 178, 178, 183, 188, 188, 188, 207, 243, 243, 255], "R": [40, 40, 40, 72, 74, 74, 89, 89, 141, 141, 141, 172, 179, 179, 179, 185, 185, 185, 185, 185, 205, 244, 244, 244], "X": [42, 42, 65, 65, 71, 73, 121, 121, 123, 123, 136, 136, 166, 176, 176, 180, 183, 183, 186, 188, 214, 250, 250, 253]}, "dispersion_cm-1": {"(ζ, 0, 0)": {"ζ = 0": [0, 0, 0, 65, 65, 65, 113, 113, 114, 140, 140, 143, 174, 174, 179, 179, 179, 185, 185, 186, 213, 254, 254, 257], "ζ = 1/8*": [15, 15, 25, 65, 66, 66, 114, 114, 115, 139, 140, 142, 172, 175, 178, 178, 181, 185, 185, 185, 213, 254, 254, 257], "ζ = 1/4*": [29, 29, 48, 66, 66, 69, 116, 116, 117, 137, 138, 138, 169, 177, 177, 178, 184, 184, 184, 184, 213, 252, 252, 255], "ζ = 3/8*": [38, 38, 65, 65, 65, 72, 119, 119, 120, 130, 137, 137, 167, 176, 176, 180, 183, 183, 184, 187, 214, 251, 251, 254], "ζ = 1/2": [42, 42, 65, 65, 72, 73, 121, 121, 123, 125, 136, 136, 166, 176, 176, 180, 183, 183, 185, 187, 213, 250, 250, 254]}, "(ζ, ζ, 0)": {"ζ = 0": [0, 0, 0, 65, 65, 65, 113, 113, 114, 140, 140, 143, 174, 174, 179, 179, 179, 185, 185, 186, 213, 254, 254, 257], "ζ = 1/8*": [21, 22, 34, 66, 66, 67, 114, 115, 116, 136, 139, 143, 172, 174, 178, 180, 181, 184, 185, 186, 212, 253, 253, 256], "ζ = 1/4*": [38, 43, 58, 64, 68, 70, 114, 118, 123, 129, 139, 141, 172, 175, 177, 181, 183, 183, 185, 187, 211, 250, 250, 254], "ζ = 3/8*": [43, 58, 63, 66, 72, 73, 103, 122, 128, 129, 136, 141, 174, 176, 177, 180, 183, 185, 185, 188, 209, 245, 245, 254], "ζ = 1/2": [38, 63, 66, 67, 73, 74, 97, 126, 129, 130, 133, 143, 173, 177, 178, 178, 183, 188, 188, 188, 207, 243, 243, 255]}, "(ζ, ζ, ζ)": {"ζ = 0": [0, 0, 0, 65, 65, 65, 113, 113, 114, 140, 140, 143, 174, 174, 179, 179, 179, 185, 185, 186, 213, 254, 254, 257], "ζ = 1/8*": [25, 25, 42, 65, 67, 67, 115, 115, 117, 136, 136, 145, 172, 172, 178, 181, 181, 184, 186, 186, 212, 253, 253, 255], "ζ = 1/4*": [43, 43, 61, 68, 70, 70, 112, 112, 128, 131, 132, 152, 173, 173, 178, 181, 182, 182, 188, 188, 210, 249, 249, 250], "ζ = 3/8*": [45, 45, 49, 71, 71, 74, 97, 97, 137, 138, 138, 164, 177, 177, 178, 182, 182, 182, 188, 188, 208, 245, 245, 246], "ζ = 1/2": [40, 40, 40, 72, 74, 74, 89, 89, 141, 141, 141, 172, 179, 179, 179, 185, 185, 185, 185, 185, 205, 244, 244, 244]}}, "density_of_states": {"bin_width_cm-1": 20, "percent_of_modes": [0, 2, 9, 14, 1, 7, 13, 4, 14, 19, 4, 0, 12]}, "mean_frequency_cm-1": 147, "mean_frequency_by_element_cm-1": {"Zn": 138, "Mn": 177, "Se": 146}, "debye_temperature_of_the_mean_frequency_K": 281, "widest_gap_cm-1": 29, "branch_groups": [{"branches": 6, "range_cm-1": [0, 76], "kinetic_energy_percent": {"Se": 48, "Zn": 45}}, {"branches": 14, "range_cm-1": [89, 189], "kinetic_energy_percent": {"Se": 55, "Zn": 37}}, {"branches": 1, "range_cm-1": [205, 214], "kinetic_energy_percent": {"Zn": 54, "Se": 45}}, {"branches": 3, "range_cm-1": [243, 257], "kinetic_energy_percent": {"Mn": 45, "Se": 34, "Zn": 21}}], "zero_point_energy_meV_per_atom": 27.3, "vibrational_free_energy_meV_per_atom": {"50 K": 26, "100 K": 21, "200 K": -1, "298 K": -34, "600 K": -180, "1000 K": -433}, "vibrational_entropy_J_per_K_mol_atoms": {"50 K": 5.0, "100 K": 14.0, "200 K": 28.0, "298 K": 37.2, "600 K": 54.2, "1000 K": 66.9}, "isochoric_heat_capacity_J_per_K_mol_atoms": {"50 K": 8.7, "100 K": 17.2, "200 K": 22.5, "298 K": 23.8, "600 K": 24.6, "1000 K": 24.8}, "isochoric_specific_heat_at_298_K_J_per_g_K": 0.335, "mean_on_site_force_constant_N_per_m": {"Zn": 87, "Mn": 118, "Se": 116}, "rms_displacement_along_one_axis_at_298_K_Å": {"Zn": 0.122, "Mn": 0.106, "Se": 0.107}, "rms_displacement_along_one_axis_at_0_K_Å": {"Zn": 0.05, "Mn": 0.048, "Se": 0.044}}, "ground_state": {"method": "r²SCAN", "program": "dft", "energy_above_hull_meV_per_atom": 123, "magnetic_order": "antiferromagnetic"}, "notes_on_the_results": {"notes": ["The zone's boundary is listed only where a wave doubles the cell. The softest mode there has 51% of its kinetic energy on Se and 49% on Zn. Zn moves furthest.", "The forces are those of its calculated antiferromagnetic order at 0 K.", "The remaining notes are on the crystal's structure and ground state.", "Another structure of this formula, one built by analogy with a form of MgZn₃Se₄, in space group I-42m, lies 110 meV per atom below the crystal.", "Without a U, the gap in r²SCAN of a compound with moments on an open d shell can be several times too narrow."]}, "run_times": {"this_property": ["r²SCAN single point (16 atoms, 64 k-points, spin-polarised): 38 s on 4 vCPUs (Intel Xeon).", "r²SCAN single point, 37 runs (spin-polarised): from 12 s (16 atoms, 64 k-points) to 84 s (32 atoms, 32 k-points) on 16 vCPUs, summing to 21 min.", "PBEsol+U single point, 2 runs (16 atoms, spin-polarised): 11 s (32 k-points) and 45 s (100 k-points) on 4 vCPUs (Intel Xeon).", "PBEsol+U relaxation (16 atoms, 32 k-points, spin-polarised, 5 steps): 27 s on 4 vCPUs (Intel Xeon).", "PBEsol+U single point with band energies (16 atoms, 100 k-points, bands at 42 k-points, spin-polarised): 19 s on 16 vCPUs (AMD EPYC).", "PBEsol+U single point with band energies (16 atoms, 100 k-points, bands at 10 k-points, spin-polarised): 49 s on 4 vCPUs (Intel Xeon).", "PBEsol+U DFPT permittivity and Born charges with their ground state (16 atoms, 64 k-points, 128-point k-mesh for the density and further k-points of its own for the field's response, spin-polarised): 2.8 min on 16 vCPUs (Intel Xeon).", "phonopy, phonon spectrum and thermal properties from given force constants (8 atoms): 3 s on 4 vCPUs (Intel Xeon).", "phonopy, phonon density of states from given force constants (8 atoms): 2 s on 4 vCPUs (Intel Xeon).", "phonopy, phonon dispersion from given force constants (8 atoms): 2 s on 4 vCPUs (Intel Xeon).", "Together these used 6.6 vCPU-hours."]}}